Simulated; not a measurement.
{"formula": "Ce2ThO6", "space_group": "Immm", "property": "orbital make-up of the electronic states", "method": {"name": "r²SCAN, with Löwdin's projections of the states", "program": "our DFT code", "known_error": "In our tests on 61 crystals, our DFT code and VASP agreed within 0.05 eV on a centre and 1 point on a share nine times in ten, but another choice of orbitals often changes a share by 10 to 60% of itself, and typically moves a centre by 0.1 eV, or by 0.3 for an early metal's d and 0.7 for a metal's p."}, "notes": ["Our DFT code projects the states on free atoms' orbitals, made orthogonal by Löwdin's method, and our own script averages over energy, so counts and shares are approximate.", "A shell's centre is the mean energy of the middle 80% of its filled states, over all its element's atoms, and its marks are the means around their 10% and 90% points. Its count includes its share of the bonds, so a formally empty shell has one too.", "What a shell has below the lowest energy that is counted, as in the 2s bands of N, O and F, is left out, so its count can be short.", "Energies are from the valence-band top, and states are counted down to −12 eV. A shell may have gaps between its marks, so its centre is a mean and needn't be a level. Weight in a distant band can pull a mark far out, and the centre too.", "The shares of the highest filled and the lowest empty state are means over any states that are degenerate with them. Those within 0.3 eV can differ, since a flatter band nearby can outweigh that state.", "In reality the 5f states of Th are much changed by spin–orbit coupling and by correlation, which are left out, so their figures are only a rough guide.", "The rest of the states lies in shells that aren't named, such as most elements' outer s, or in no orbital, as between the atoms. Most metals' empty p shells aren't projected on, so their neighbours' counts and shares take in part of that weight.", "The d shells of Ce and Th are wide enough to take in part of the neighbours' states, so their weight in the filled states can be too high.", "The f shell of Th is empty in the free atom, so its count is mixed in from other states, and its weight in the filled states depends much on the projection.", "These states are calculated without spin–orbit coupling, which would split Ce 4f, Th 5f and Th 6d.", "The remaining notes are on the crystal's structure and ground state.", "The gap in r²SCAN is typically 20 to 30% too narrow, by our tests.", "With spin–orbit coupling a gap in r²SCAN is usually too narrow, so it needn't be nearer the real one than the gap without."], "structure": {"cell": {"a": 3.89, "b": 5.494, "c": 11.644}, "sites": [["Ce", "4i", 0, 0, 0.3322], ["Th", "2a", 0, 0, 0], ["O", "4h", 0, 0.2453, 0.5], ["O", "8l", 0, 0.2524, 0.169]], "relaxed_in": "r²SCAN", "starting_structure": "a calculated one from the Materials Project"}, "values": {"filled_shells": {"Ce 5d": {"electrons_per_atom": 1.3, "centre_eV": -2.52, "lower_mark_eV": -3.4, "upper_mark_eV": -1.1}, "Ce 4f": {"electrons_per_atom": 0.9, "centre_eV": -1.03, "lower_mark_eV": -2.2, "upper_mark_eV": -0.3}, "Th 6d": {"electrons_per_atom": 1.3, "centre_eV": -2.58, "lower_mark_eV": -3.4, "upper_mark_eV": -1.2}, "Th 5f": {"electrons_per_atom": 0.6, "centre_eV": -1.25, "lower_mark_eV": -2.6, "upper_mark_eV": -0.4}, "O 2p": {"electrons_per_atom": 4.6, "centre_eV": -1.61, "lower_mark_eV": -3.1, "upper_mark_eV": -0.4}}, "shares_within_0.3_eV_of_the_valence_band_top_percent": {"O 2p": 86, "Ce 4f": 6, "Th 5f": 2, "Ce 5d": 1, "the rest": 4}, "shares_within_0.3_eV_of_the_conduction_band_bottom_percent": {"Ce 4f": 97, "O 2p": 2}, "shares_of_the_highest_filled_state_percent": {"O 2p": 88, "Ce 4f": 5, "Th 5f": 2, "Ce 5d": 1, "the rest": 5}, "shares_of_the_lowest_empty_state_percent": {"Ce 4f": 97, "Th 6d": 2, "Ce 5d": 1}}, "ground_state": {"method": "r²SCAN", "program": "our DFT code", "energy_above_hull_meV_per_atom": 7, "magnetic_order": "none"}, "run_times": {"this_property": ["Our DFT code, r²SCAN single point with density of states (9 atoms, 7×7×7 k-mesh, 15×15×15 k-mesh for the density of states): 20 s on 16 vCPUs (AMD EPYC)."]}}